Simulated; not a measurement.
{"formula": "MnTiS4", "space_group": "P2/m", "property": "effective masses", "method": {"name": "r²SCAN+rVV10 without spin–orbit coupling or phonons, as the bare bands' conductivity masses, averaged over each edge's carriers at 300 K", "program": "The DFT code and BoltzTraP2 26.3.1", "known_error": "We have no test on magnets, whose masses depend strongly on the functional."}, "notes": ["The layers lie in the ab plane.", "A carrier's mass is the harmonic mean over directions.", "The distance to the next band is the least at one k-point, among the states within 0.1 eV of the edge.", "The moments are held in their order, which a real crystal may have lost at 300 K. Another order, even of nearly the same energy, can halve or double a heavy mass.", "The remaining notes are on the crystal's structure and ground state.", "r²SCAN+rVV10 can choose the wrong magnetic order, or give one to a crystal that really has none."], "caution": "Some of these results are doubtful; see the notes after them.", "structure": {"cell": {"a": 5.794, "b": 3.376, "c": 6.183, "beta": 107.85}, "sites": [["Mn", "1a", 0, 0, 0], ["Ti", "1e", 0.5, 0.5, 0], ["S", "2m", 0.2486, 0, 0.7627], ["S", "2n", 0.2314, 0.5, 0.2312]], "relaxed_in": "r²SCAN+rVV10", "starting_structure": "a calculated one from the Alexandria database"}, "values": {"electron_mass_mₑ": 0.92, "electron_masses_by_direction_mₑ": {"along b": 0.62, "at 5° from the normal to the bc plane": 0.78, "at 5° from c": 3.0}, "electron_mass_within_layers_mₑ": 0.7, "electron_density_of_states_mass_mₑ": 2.8, "effective_density_of_conduction_states_at_300_K_per_cm3": 1.2e+20, "distance_to_the_next_conduction_band_of_its_spin_eV": 0.03, "hole_mass_mₑ": 0.34, "hole_masses_by_direction_mₑ": {"along a": 0.19, "along b": 0.31, "normal to the ab plane": 5.8}, "hole_mass_within_layers_mₑ": 0.23, "hole_density_of_states_mass_mₑ": 0.65, "effective_density_of_valence_states_at_300_K_per_cm3": 1.3e+19, "distance_to_the_next_valence_band_of_its_spin_eV": 0.03}, "ground_state": {"method": "r²SCAN+rVV10", "program": "dft", "energy_above_hull_meV_per_atom": 32, "magnetic_order": "antiferromagnetic"}, "notes_on_the_results": {"notes": ["HSE06 puts a band edge in another valley, so the masses may differ from these.", "The gap of these bands, 0.17 eV, is well under HSE06's, 0.48, but HSE06 can overstate the gaps of such compounds, so either may be the nearer.", "The real crystal may be a metal, without these band edges.", "The magnetic cell is twice as large as the crystal's primitive cell. That folds the bands, so the next band can be the same one, brought from another wavevector.", "The remaining notes are on the crystal's structure and ground state.", "Calculated moments can open a gap as narrow as this crystal's in one that is really a metal, as r²SCAN's do in TaSe₂, though a real gap may also be wider."]}, "run_times": {"this_property": ["r²SCAN+rVV10 single point with band energies, 6 runs (12 atoms, 384 k-points, spin-polarised): from 17 s (bands at 23 k-points) to 41 s (bands at 254 k-points) on 16 vCPUs (AMD EPYC), summing to 3.1 min.", "BoltzTraP2, band interpolation and Boltzmann transport (12 atoms, 14 bands, 606 irreducible k-points): 35 s on 4 vCPUs (AMD EPYC).", "Together these used 52 vCPU-minutes."]}}